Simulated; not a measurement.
{"formula": "ZnSiO3", "space_group": "C2/c", "property": "point defect", "of": {"defect": "P on Si's site"}, "method": {"name": "HSE06 supercell at one k-point, with the atoms held where r²SCAN left them after a search in PBEsol, and corrected for its size", "program": "VASP 6.6.1, with our DFT code for the band gap and the permittivities, and pydefect 0.10.1 for the correction", "known_error": "Twenty donors' levels were 0.13 eV from measured ones on average, but the eight deeper than 0.1 eV were 0.3 off and the worst 1.2."}, "notes": ["Charges from +1 to −1 were calculated, in a supercell of 80 atoms whose images lie 9.8 Å apart. There, at one mean-value k-point, away from Γ, VASP relaxed ten defect structures with PBEsol, and then, with r²SCAN, the best at each charge that the defect held. A relaxation stops, often at its first step in the second functional, once it is predicted to gain under 4 meV more in the first or 8 meV in the second, and that gain is counted. One that runs out of steps may have up to 50 meV left. The size correction (after Kumagai and Oba) uses a static permittivity of 6.1 to 9.9 by axis.", "Only the nearest neighbours are listed, so longer bonds may be left out.", "The remaining notes are on the crystal's structure and ground state.", "The measured crystal that matches it was made under high pressure, and may be only metastable at normal pressure.", "The gap in r²SCAN is typically 20 to 30% too narrow, by our tests."], "caution": "Some of these results are doubtful; see the notes after them.", "values": {"host_band_gap_eV": 5.54, "stable_charges": null, "transition_levels": [{"charges": "+1/-1", "above_valence_band_eV": null, "below_conduction_band_eV": null}]}, "structure": {"cell": {"a": 9.8, "b": 9.204, "c": 5.294, "beta": 111.72}, "sites": [["Zn", "4e", 0, 0.109, 0.25], ["Zn", "4e", 0, 0.766, 0.25], ["Si", "8f", 0.1976, 0.4154, 0.2334], ["O", "8f", 0.1207, 0.2606, 0.1253], ["O", "8f", 0.1231, 0.0865, 0.644], ["O", "8f", 0.1448, 0.4735, 0.4737]], "relaxed_in": "r²SCAN", "starting_structure": "a measured one from the Crystallography Open Database"}, "ground_state": {"method": "r²SCAN", "program": "our DFT code", "energy_above_hull_meV_per_atom": 28, "magnetic_order": "none"}, "notes_on_the_results": {"notes": ["VASP then ran HSE06 on three of the defect's structures and on the perfect cell, with the atoms held. Those are the states that were stable in r²SCAN or might become so, and the hybrid hasn't tested any other charge. The valence-band top is the perfect cell's highest level, moved by r²SCAN's step from its k-point to the true top, and the gap of 5.5 eV is HSE06's by our DFT code.", "As the Fermi level rises through the gap, the defect's charge seems to go from +1 to −1. (+1/−1) isn't settled: at a charge of 0, the study in r²SCAN, with self-interaction taken out, traps its electron, and the hybrid binds it less than that study does, and by under 0.6 eV if at all, on a structure from that study. Whatever that state's energy, the charges +1 and −1 cross 5.45 eV above the valence-band top and 0.09 eV below the conduction-band bottom, so the donor level is at least that deep. The charge of −1 may not be stable at all, since the state at a charge of 0 may lie lower.", "Counting from the valence-band top, the study from r²SCAN's energies, in the same gap, has (+1/0) at 5.20 eV; (0/−1) unsettled at 5.52 eV. That study's energy at a charge of 0 isn't plain r²SCAN's, whose self-interaction tends to spread a carrier. The trapped electron's energy is taken from its orbital, as calculated in the same structure without that carrier.", "At a charge of +1, it has 4 O at 1.52 to 1.56 Å, where Si had 4 O at 1.63 Å. At a charge of −1, it has 4 O at 1.63 to 1.86 Å, where Si had 4 O at 1.63 Å, and lies 0.4 Å off the site, and one O atom has moved 1.3 Å off its site.", "With self-interaction taken out, the study in r²SCAN traps an electron 0.34 eV from the conduction-band bottom, at a charge of 0. Methods can differ by half an eV or more on such a carrier, even on one structure.", "These further numbers aren't settled. A state at a charge of 0 isn't counted, since a carrier is bound less than in r²SCAN with its self-interaction taken out. If it is counted, then by HSE06's own states, at +1, 0 and −1, (+1/0) lies 0.35 eV inside the conduction band.", "HSE06 often makes so wide a gap too narrow, by a few tenths of an eV or, in the widest, by over 2 eV, so levels may lie further from one edge or both than is given, and one just inside the true gap may be missed."]}, "run_times": {"this_property": ["Our DFT code, r²SCAN single point (20 atoms, 45 k-points): 14 s on 4 vCPUs (Intel Xeon Platinum 8259CL).", "Our DFT code, HSE06 single point with band energies (20 atoms, 24 k-points, bands at 1 k-point): 40 s on 16 vCPUs (AMD EPYC).", "Our DFT code, r²SCAN single point with band energies (20 atoms, 90 k-points, bands at 4 k-points): 15 s on 4 vCPUs (AMD EPYC).", "Our DFT code, r²SCAN DFPT Γ-point phonons, permittivity and Born charges with their ground state (20 atoms, 45 k-points, further k-points of its own for the field's response): 4 s on one H100 GPU.", "pydefect, finite-size charge corrections, 18 runs: 2 to 3 s each on 4 vCPUs (AMD EPYC), summing to 44 s.", "Its runs, timed or not, include those on the perfect crystal, and the semilocal search for the defect's structures."]}}